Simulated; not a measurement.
{"formula": "MoPd4Pt", "space_group": "P2/m", "property": "optical response and colour of a metal", "method": {"name": "r²SCAN", "program": "dft", "known_error": "In our tests on 21 metals, its reflectance near 633 nm missed the measured one by 4 percentage points in the median, but by 19 to 28 in copper, TiN and AuAl₂, and in an earlier test by 38 in VN."}, "notes": ["The spectrum is that of independent particles, without local fields or spin–orbit coupling. The free electrons' damping isn't calculated, but taken as 0.1 eV. The transitions between bands are smeared by 0.1 eV, and their lifetimes, which would smooth peaks and dips, are left out.", "A reflectance is a flat surface's at normal incidence, and the colour is that of its mirror reflection in daylight. They and ε are means over polarisations. The film is free-standing and has that mean ε, and the sunlight is AM1.5G. The sphere is far smaller than the wavelength, and a value for a range is a mean over photon energy.", "The lowest plasmon is taken as the first energy at which ε₁ rises through zero with an ε₂ under 2, or under 5 if that zero is sharp."], "structure": {"cell": {"a": 4.816, "b": 2.758, "c": 6.767, "beta": 90.71}, "sites": [["Mo", "1a", 0, 0, 0], ["Pd", "2m", 0.3248, 0, 0.3287], ["Pd", "2n", 0.165, 0.5, 0.671], ["Pt", "1e", 0.5, 0.5, 0]], "relaxed_in": "r²SCAN", "starting_structure": "a calculated one from the Alexandria database"}, "values": {"unscreened_plasma_energy_of_free_electrons_eV": 5.22, "least_unscreened_plasma_energy_over_polarisations_eV": 3.25, "polarisation_of_plasmon_and_onset": "in the direction in which the crystal conducts best", "lowest_plasmon_eV": null, "interband_onset_eV": null, "reflectance_percent": {"450 nm": 69, "550 nm": 72, "633 nm": 72, "650 nm": 72}, "permittivity_at_633_nm": {"ε1": -17, "ε2": 35}, "interband_ε2": {"0.5 eV": 124, "0.75 eV": 95, "1 eV": 68, "1.25 eV": 54, "1.5 eV": 46, "2 eV": 34, "3 eV": 14, "5 eV": 6.0}, "plasmonic_quality_−ε1/ε2_at_633_nm": 0.5, "colour_CIELAB": {"L*": 88, "a*": 0, "b*": 2, "C*": 2}, "sunlight_absorbed_by_an_opaque_piece_percent": 26, "daylight_through_a_10_nm_film_percent": 13, "width_of_hyperbolic_range_eV": 0.0, "absorption_of_a_small_sphere_in_water_um2_per_um3": {"400 to 700 nm": 10, "700 to 1350 nm": 2.5}, "mean_interband_ε2_from_800_to_2500_nm": 74}, "ground_state": {"method": "r²SCAN", "program": "dft", "energy_above_hull_meV_per_atom": 65, "magnetic_order": "none"}, "notes_on_the_results": {"notes": ["The free electrons' plasma energy is 5.22 eV (6.5 along b, 5.3 at 8° from a and 3.3 nearly perpendicular to the ab plane). The plasmon is given for light polarised in the direction in which the crystal conducts best. That polarisation's ε₁ first rises through zero at 8.70 eV, but with an ε₂ of 2.0 that is too damped to count as a plasmon. With such a loss a zero counts only if its width is under a fifth of its energy, and this one's width is 4.06 eV. That polarisation has no plasmon up to 24 eV.", "For light polarised in the direction in which the crystal conducts best, the ε₂ of the transitions between bands is already over 1 at 0.3 eV, the lowest energy that is looked at, so no onset is given.", "At 633 nm, depending on the polarisation, the reflectance runs from 72 to 74%, a contrast of 2 points.", "The absorption of a small sphere of it in water has no strong, clear peak between 0.5 and 5 eV, but rises to 88 μm² per μm³ by 5 eV. The sphere's plasmon needs ε₁ near −3.5 and a small ε₂.", "From 0.31 eV to 1.39 eV, ε₁ is negative for one polarisation and positive for another. But to count as hyperbolic it has to be larger in size than ε₂ in both, and no such range is 0.05 eV wide. Within that stretch it comes nearest at 0.56 eV, where ε is −114 + 144i along b and 43 + 104i nearly perpendicular to the ab plane."]}, "run_times": {"this_property": ["r²SCAN single point with independent-particle optics (6 atoms, 640 k-points, 160-point k-mesh for the optics, 113 bands, k·p interpolation between the k-points): 1.7 min on 4 vCPUs (AMD EPYC)."]}}